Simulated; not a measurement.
{"formula": "C13H18BrNO2", "space_group": "P-1", "property": "band gap under pressure", "method": {"name": "r²SCAN+rVV10, from cells of slightly less and more volume with the shape and atoms relaxed, at 0 K", "program": "dft", "known_error": "In our tests of r²SCAN on nine mostly stiff crystals without moments, the gap's dE/d ln V was on average 1.0 eV from the measured one and its dE/dP 7 meV per GPa, though a soft crystal's error per GPa can be many times that."}, "notes": ["Its molecules, chains or layers are only weakly bound to one another, so the modulus, and any slope per GPa, is rough.", "The remaining notes are on the crystal's structure and ground state.", "In a crystal of molecules, the gap in r²SCAN+rVV10 was typically 35 to 45% narrower than by G₀W₀ in our tests."], "structure": {"cell": {"a": 5.469, "b": 7.281, "c": 16.75, "alpha": 92.09, "beta": 98.33, "gamma": 107.33}, "sites": [["C", "2i", 0.0042, 0.3252, 0.2169], ["C", "2i", 0.0178, 0.1662, 0.8225], ["C", "2i", 0.0445, 0.7288, 0.7059], ["C", "2i", 0.1561, 0.322, 0.3594], ["C", "2i", 0.1634, 0.8327, 0.3253], ["C", "2i", 0.2078, 0.6825, 0.9266], ["C", "2i", 0.2146, 0.7234, 0.8494], ["C", "2i", 0.2189, 0.9019, 0.2432], ["C", "2i", 0.2583, 0.4293, 0.2076], ["C", "2i", 0.4043, 0.9009, 0.3899], ["C", "2i", 0.4079, 0.4237, 0.3509], ["C", "2i", 0.447, 0.7329, 0.9888], ["C", "2i", 0.4551, 0.4768, 0.2741], ["H", "2i", 0.0088, 0.8845, 0.3435], ["H", "2i", 0.0256, 0.6122, 0.9471], ["H", "2i", 0.1111, 0.1596, 0.9494], ["H", "2i", 0.1037, 0.3228, 0.8261], ["H", "2i", 0.0902, 0.6747, 0.32], ["H", "2i", 0.1455, 0.0261, 0.0941], ["H", "2i", 0.1682, 0.102, 0.8118], ["H", "2i", 0.1834, 0.8098, 0.0829], ["H", "2i", 0.2397, 0.8081, 0.6976], ["H", "2i", 0.2919, 0.0601, 0.248], ["H", "2i", 0.3021, 0.4741, 0.1489], ["H", "2i", 0.3728, 0.8488, 0.2254], ["H", "2i", 0.3701, 0.8412, 0.4475], ["H", "2i", 0.4033, 0.7961, 0.8335], ["H", "2i", 0.3494, 0.4423, 0.7332], ["H", "2i", 0.4703, 0.0581, 0.4009], ["H", "2i", 0.4376, 0.5373, 0.5974], ["H", "2i", 0.4364, 0.143, 0.6289], ["O", "2i", 0.3335, 0.216, 0.0341], ["O", "2i", 0.4172, 0.7215, 0.0621], ["N", "2i", 0.0521, 0.8817, 0.0971], ["Br", "2i", 0.0829, 0.2514, 0.4635]], "relaxed_in": "r²SCAN+rVV10", "starting_structure": "a measured one from the Crystallography Open Database"}, "values": {"gap_slope_with_pressure_meV_per_GPa": -115, "gap_slope_with_log_volume_eV": 1.38, "least_direct_gap_slope_with_log_volume_eV": 1.04, "hydrostatic_bulk_modulus_GPa": 12.0}, "ground_state": {"method": "r²SCAN+rVV10", "program": "dft", "energy_above_hull_meV_per_atom": 159, "band_gap_eV": 3.06, "magnetic_order": "none"}, "notes_on_the_results": {"notes": ["With 2% less and more volume (steps of 0.02 in ln V), and the shape and atoms relaxed, the pressure changes by +0.26 and −0.22 GPa, which is a bulk modulus of 12.0 GPa. Each 1% of volume changes a by 0.35%, b by 0.45% and c by 0.28%, and the angles too.", "The r²SCAN+rVV10 gap changes by −28 meV when squeezed and by +27 meV when stretched, so dE/d ln V is 1.38 eV and dE/dP is −115.0 meV per GPa.", "The least direct gap changes by −21 meV when squeezed and by +20 meV when stretched, so its dE/d ln V is 1.04 eV and its dE/dP is −86.8 meV per GPa."]}, "run_times": {"this_property": ["r²SCAN+rVV10 relaxation in a fixed cell, 11 runs (70 atoms, 70 k-points): from 18 s (1 step) to 2.5 min (10 steps) on 16 vCPUs, summing to 18 min.", "r²SCAN+rVV10 single point with band energies, 3 runs (70 atoms, bands at 38 k-points): from 18 s (16 k-points) to 23 s (18 k-points) on 16 vCPUs (Intel Xeon), summing to 61 s.", "Together these used 5.0 vCPU-hours."]}}